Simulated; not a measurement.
{"material": "Pm-3m Ti₃AlN(100) on Pm-3m ZrRh₃(100)", "family": "joints between two conductors", "design": {"substrate": "ZrRh3", "film": "Ti3AlN", "fit": 1}, "method": "One abrupt interface between two stoichiometric slabs in vacuum, at 0 K, with the film strained to the substrate. Indices are on the axes of each space group's standard setting. Each crystal was relaxed beforehand in r²SCAN+rVV10 in VASP. The learned potential PET-MAD ranked its faces and endings, and with D3 chose the arrangement, and but for magnetic metals and some other magnets set the film's thinning and inner displacements and each slab's far face, which DFT holds as they are. r²SCAN+rVV10 in our DFT code (PAW, 480 eV, dipole correction) relaxed up to 6 Å on each side of the interface, and the same atoms of each slab alone, for up to three pairs of endings. The values are those of the pair with the highest work of separation less the cost of its two cuts, which is the potential's less what the bare slabs gain in DFT.", "check_against_measurements": {"summary": "The works were compared with published values for 30 pairs. The 6 pairs of solid elements, whose values rest on estimated surface energies, were 0.27 J/m² off (root mean square), but the 24 of a metal on a carbide, nitride or boride, mostly measured as liquid drops and then raised by 28% (the median by which the solid metals' calculated surface energies exceed their liquids' measured surface tensions), were 1.3 J/m² too high on average, and their differences hardly beat predicting none (1.15 against 1.26 J/m²). The work functions of 41 faces, nearly all of elements, were 0.31 eV off, and 0.11 eV too low on average. Works between other compounds, and the distance, are unchecked. About a fifth of the library was added after this comparison: most of its magnets, ordered alloys and semimetals, every crystal of over 24 atoms, and those with Pr, Nd or a noble gas.", "properties": {"work of separation": {"bar": "missed, with an error in a change of 1.18 J/m², against a bar of 0.45 and 1.44 for predicting no change", "least_change_taken_as_resolved": "1.45 J/m²"}, "contact potential": {"bar": "missed, with an error in a change of 0.41 eV, against a bar of 0.30 and 0.82 for predicting no change", "least_change_taken_as_resolved": "0.45 eV"}}}, "warnings": ["Nothing tests how far the two crystals would react in time, or whether this interface could be grown. Other faces, endings or oxygen contents can give very different values."], "substrate": {"formula": "ZrRh3", "space_group": "Pm-3m", "lattice_lengths_A": [3.922, 3.922, 3.922], "face": "(100)", "cells_in_the_ending": 1, "outer_planes_before_relaxing": "Rh₂, ZrRh at 2.0 Å", "on_the_relaxed_bare_face": "each element's outermost atom lies at a depth of 0.0 Å for Rh and 1.9 Å for Zr", "bare_work_function_eV": 4.81}, "film": {"formula": "Ti3AlN", "space_group": "Pm-3m", "lattice_lengths_A": [4.11, 4.11, 4.11], "face": "(100)", "cells_in_the_ending": 1, "outer_planes_before_relaxing": "TiAl, Ti₂N at 2.1 Å", "on_the_relaxed_bare_face": "each element's outermost atom lies at a depth of 0.0 Å for Ti, 0.0 Å for Al and 2.1 Å for N", "note": "The lattice lengths are the unstrained crystal's, and the bare levels the strained film's.", "bare_work_function_eV": 4.38}, "fit": "1 cell of Ti₃AlN(100) on 1 of ZrRh₃(100), with [001] along [010], in 15.4 Å² and 27 atoms; the film is strained by −4.6% and −4.6% in the plane and +4.8% along its normal", "values": {"work_of_separation_J_per_m2": 6.38, "shortest_distance_across_A": 2.55, "contact_potential_eV": -0.43}, "standard_errors": {}, "definitions": {"work_of_separation_J_per_m2": "The energy to part the interface into two relaxed slabs, with the film still strained.", "shortest_distance_across_A": "The shortest distance between an atom of the substrate and one of the film.", "contact_potential_eV": "The film's work function less the substrate's, on the bare faces that join."}, "search": ["the learned potential PET-MAD, with D3's dispersion, relaxed 32 placings of 4 pairs of endings, and has a work of separation of 6.83 J/m² for this one", "ZrRh₃ ends, before relaxing and in one cell of its face, in Rh₂, ZrRh at 2.0 Å", "Ti₃AlN ends, before relaxing and in one cell of its face, in TiAl, Ti₂N at 2.1 Å"], "other_endings": ["in the same DFT with Ti₃AlN ending in Ti₂N, TiAl at 2.1 Å, which ranks 0.96 J/m² behind: contact potential −1.11 eV and work of separation 5.42 J/m², with a bare work function of 3.70 eV for Ti₃AlN and N–Rh nearest across (its joined cell's furthest atom, of Ti, moved 0.25 Å)"], "bonding": "shortest distance across 2.55 Å (Ti–Rh, the film's atom first); contacts within 1.17 times their covalent radii and 0.7 Å of both atoms' shortest: Ti–Rh 26.0 per nm² at 2.55 Å, Al–Rh 26.0 per nm² at 2.56–2.57 Å", "structure": {"cell_A": [[3.922, 0.0, 0.0], [0.0, 3.922, 0.0], [0.0, 0.0, 35.84]], "symbols": "Zr Rh Rh Rh Zr Rh Rh Rh Zr Rh Rh Rh Ti Ti N Ti Al Ti Ti N Ti Al Ti Ti N Ti Al", "substrate_atoms": 12, "positions_from_the_learned_potential_A": [[0.0, 3.92, 6.83], [1.96, 1.96, 6.75], [3.92, 1.96, 8.67], [1.96, 3.92, 8.67], [3.92, 0.0, 10.65], [1.96, 1.96, 10.63], [0.0, 1.96, 12.59], [1.96, 3.92, 12.59], [0.0, 0.0, 14.5], [1.96, 1.96, 14.58], [0.0, 1.96, 16.55], [1.96, 0.0, 16.55], [0.0, 1.96, 28.72], [1.96, 0.0, 28.73], [0.01, 0.0, 29.09], [0.01, 0.0, 26.75], [1.97, 1.96, 26.76], [0.0, 1.96, 24.6], [1.96, 3.92, 24.6], [0.0, 0.0, 24.59], [0.01, 0.0, 22.45], [1.97, 1.96, 22.46], [0.0, 1.96, 20.32], [1.96, 3.92, 20.31], [0.0, 0.0, 20.31], [0.0, 0.0, 18.15], [1.96, 1.96, 18.2]], "relaxed_positions_A": [[0.0, 3.92, 6.83], [1.96, 1.96, 6.75], [3.92, 1.96, 8.67], [1.96, 3.92, 8.67], [3.92, 0.0, 10.65], [1.96, 1.96, 10.63], [-0.0, 1.96, 12.59], [1.96, 3.92, 12.59], [-0.0, 0.0, 14.48], [1.96, 1.96, 14.57], [-0.0, 1.96, 16.55], [1.96, 0.0, 16.55], [0.0, 1.96, 28.73], [1.96, 0.01, 28.74], [0.0, 0.0, 29.1], [0.0, 0.0, 26.76], [1.97, 1.96, 26.77], [0.0, 1.96, 24.61], [1.96, 3.92, 24.61], [0.0, 0.0, 24.6], [0.0, 0.0, 22.46], [1.96, 1.96, 22.46], [0.0, 1.96, 20.32], [1.96, 3.92, 20.32], [0.0, 0.0, 20.31], [0.0, 0.0, 18.17], [1.96, 1.96, 18.2]], "largest_force_eV_per_A": 0.014}, "run_times": ["structure search with the learned potential PET-MAD and D3 (27 atoms): 111 s on 16 vCPUs (AMD EPYC).", "r²SCAN+rVV10 relaxation of a slab in our DFT code, 5 runs (12 to 27 atoms): 28 to 58 s each on 16 vCPUs (AMD EPYC, Intel Xeon).", "r²SCAN+rVV10 single point of a slab in our DFT code, 5 runs (12 to 27 atoms): 9 to 43 s each on 16 vCPUs (AMD EPYC, Intel Xeon)."]}